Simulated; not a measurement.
{"formula": "Zn3MnFe8O16", "space_group": "P-4m2", "property": "phonon spectrum", "method": {"name": "harmonic phonons by finite displacements in r²SCAN+U", "program": "The DFT code for the forces and phonopy 4.13 for the interpolation, with our own scripts for the force constants and sums", "known_error": "In our tests of r²SCAN on magnetic insulators, mostly with a U, the highest optical frequency at Γ, without any longitudinal shift, was typically 1% from the measured one and at worst 35% (17 crystals), and the entropy, which lacks the spins' part, up to 22% too low (4)."}, "notes": ["The force constants are from frozen waves at 6 distinct wavevectors, on a superlattice that is at least 11 Å across.", "The LO–TO splitting is from Born charges and ε∞ found by perturbation theory with PBEsol+U, on the crystal as relaxed in PBEsol+U, with a U of 3.5 eV on Fe and 3.9 eV on Mn, so the longitudinal modes and the highest frequency are less sure than the rest.", "The sums over the modes are given whether or not the crystal survives to each temperature, and leave out anharmonicity, thermal expansion and the spins' part.", "But for a few atoms, the crystal's cell is nearly 2 copies of a smaller one.", "The smaller cell's bands and phonon branches are folded into this one's zone, so a gap may be direct, or a state or mode lie at Γ, only by that folding.", "An instability between the calculated wavevectors could be missed, as could a weak one to a uniform strain.", "The Debye temperature is that of a Debye spectrum with the same mean frequency, and can lie far from the usual one, which rests on the sound waves.", "The dispersion's lines are in the reciprocal axes of the conventional cell, and run from Γ up to the wave that doubles the primitive cell. A point with * is interpolated, which is least sure for the lowest branches, and can make a real mode imaginary. At ζ = 0 the longitudinal modes have their shift for that direction.", "The remaining notes are on the crystal's structure and ground state.", "In our tests on oxides, the gap in r²SCAN with a U missed measured ones by 0.5 eV on average, and was about as often too wide as too narrow.", "r²SCAN+U can choose the wrong magnetic order, or give one to a crystal that really has none."], "structure": {"cell": {"a": 5.987, "c": 8.477}, "sites": [["Zn", "1a", 0, 0, 0], ["Zn", "2g", 0, 0.5, 0.249], ["Mn", "1c", 0.5, 0.5, 0.5], ["Fe", "4j", 0.2494, 0, 0.3736], ["Fe", "4k", 0.249, 0.5, 0.8758], ["O", "4j", 0.2313, 0, 0.6148], ["O", "4j", 0.2692, 0, 0.1339], ["O", "4k", 0.2273, 0.5, 0.6373], ["O", "4k", 0.2705, 0.5, 0.1147]], "relaxed_in": "r²SCAN+U (U = 1.7 eV on Mn and 2.5 eV on Fe)", "starting_structure": "a calculated one from the Materials Project"}, "values": {"has_imaginary_modes": false, "highest_frequency_cm-1": 657, "optical_frequencies_at_gamma_cm-1": [116, 116, 119, 119, 125, 126, 126, 162, 164, 164, 169, 170, 170, 173, 179, 180, 182, 182, 189, 216, 218, 231, 236, 244, 244, 270, 270, 315, 315, 318, 323, 328, 328, 333, 334, 336, 337, 337, 338, 354, 354, 355, 355, 357, 366, 367, 367, 372, 372, 374, 374, 416, 421, 421, 434, 438, 451, 452, 452, 478, 480, 502, 502, 516, 517, 517, 519, 525, 525, 525, 538, 538, 571, 571, 571, 585, 595, 614, 631, 634, 657], "frequencies_at_zone_boundary_cm-1": {"Z": [74, 74, 77, 77, 129, 129, 129, 129, 129, 133, 142, 147, 154, 158, 170, 170, 175, 175, 181, 189, 190, 190, 198, 198, 205, 208, 243, 251, 305, 305, 309, 309, 324, 331, 331, 332, 335, 335, 337, 337, 339, 342, 356, 356, 357, 357, 371, 371, 374, 374, 374, 377, 390, 392, 394, 396, 445, 457, 464, 464, 466, 468, 473, 473, 486, 488, 493, 501, 520, 520, 525, 525, 559, 559, 563, 563, 581, 583, 604, 610, 620, 624, 643, 654], "X": [84, 86, 104, 108, 127, 129, 133, 133, 136, 136, 157, 157, 161, 165, 166, 166, 173, 178, 186, 188, 197, 201, 213, 218, 231, 233, 252, 259, 292, 294, 301, 304, 311, 315, 324, 331, 335, 339, 340, 340, 344, 346, 353, 354, 358, 360, 362, 363, 370, 371, 376, 377, 396, 397, 404, 405, 444, 446, 452, 452, 467, 467, 485, 489, 490, 492, 513, 514, 515, 517, 525, 529, 553, 553, 554, 555, 579, 589, 605, 618, 619, 621, 638, 647], "R": [90, 92, 92, 92, 120, 121, 121, 122, 122, 123, 158, 158, 159, 163, 164, 164, 189, 192, 197, 200, 201, 201, 238, 238, 239, 244, 245, 246, 275, 275, 304, 307, 309, 310, 328, 332, 333, 333, 335, 337, 340, 340, 343, 348, 352, 353, 372, 372, 374, 374, 382, 382, 396, 397, 397, 397, 449, 450, 450, 450, 471, 473, 478, 478, 478, 478, 518, 520, 522, 524, 525, 525, 553, 553, 554, 554, 587, 595, 597, 601, 628, 637, 639, 648], "M": [116, 116, 116, 117, 119, 120, 120, 121, 161, 162, 162, 162, 163, 171, 177, 177, 180, 180, 181, 181, 231, 231, 235, 235, 245, 245, 247, 248, 264, 271, 271, 278, 330, 332, 332, 333, 334, 334, 334, 336, 336, 342, 342, 342, 365, 366, 366, 368, 374, 374, 375, 376, 416, 419, 420, 420, 433, 438, 438, 438, 495, 504, 504, 504, 516, 516, 517, 517, 517, 519, 519, 520, 537, 538, 538, 541, 569, 595, 595, 606, 612, 619, 631, 631], "A": [124, 124, 125, 127, 127, 127, 127, 127, 154, 156, 156, 156, 162, 164, 167, 167, 167, 169, 179, 179, 240, 240, 240, 251, 252, 255, 255, 256, 260, 261, 263, 263, 330, 331, 331, 334, 338, 339, 339, 341, 342, 343, 343, 343, 351, 361, 363, 363, 372, 372, 373, 374, 421, 421, 426, 426, 428, 430, 430, 436, 491, 491, 496, 498, 502, 504, 516, 516, 528, 528, 532, 533, 537, 538, 538, 544, 572, 599, 599, 611, 612, 618, 631, 631]}, "dispersion_cm-1": {"(ζ, 0, 0)": {"ζ = 0": [0, 0, 0, 116, 116, 119, 119, 125, 127, 127, 162, 164, 164, 169, 170, 170, 173, 179, 180, 182, 182, 189, 216, 217, 231, 236, 244, 244, 270, 270, 315, 318, 323, 328, 328, 333, 334, 336, 337, 337, 338, 342, 354, 354, 355, 357, 366, 366, 367, 372, 372, 374, 374, 416, 421, 421, 434, 437, 451, 451, 451, 474, 478, 480, 502, 502, 516, 517, 517, 519, 525, 525, 538, 539, 571, 571, 571, 585, 595, 600, 614, 631, 634, 657], "ζ = 1/4*": [44, 57, 100, 110, 121, 127, 128, 130, 132, 136, 148, 157, 163, 164, 169, 171, 172, 175, 176, 180, 186, 192, 219, 227, 233, 234, 257, 260, 263, 271, 313, 314, 322, 327, 331, 331, 334, 336, 337, 340, 343, 346, 348, 351, 352, 359, 362, 365, 367, 372, 372, 375, 384, 404, 417, 424, 430, 439, 451, 454, 462, 477, 478, 487, 488, 500, 501, 514, 522, 524, 526, 533, 538, 543, 566, 567, 576, 584, 602, 609, 614, 629, 632, 654], "ζ = 1/2": [84, 86, 104, 108, 127, 129, 133, 133, 136, 136, 157, 157, 161, 165, 166, 166, 173, 178, 186, 188, 197, 201, 213, 218, 231, 233, 252, 259, 292, 294, 301, 304, 311, 315, 324, 331, 335, 339, 340, 340, 344, 346, 353, 354, 358, 360, 362, 363, 370, 371, 376, 377, 396, 397, 404, 405, 444, 446, 452, 452, 467, 467, 485, 489, 490, 492, 513, 514, 515, 517, 525, 529, 553, 553, 554, 555, 579, 589, 605, 618, 619, 621, 638, 647]}, "(ζ, ζ, 0)": {"ζ = 0": [0, 0, 0, 116, 116, 119, 119, 125, 127, 127, 162, 164, 164, 169, 170, 170, 173, 179, 180, 182, 182, 189, 216, 217, 231, 236, 244, 244, 270, 270, 315, 318, 323, 328, 328, 333, 334, 336, 337, 337, 338, 342, 354, 354, 355, 357, 366, 366, 367, 372, 372, 374, 374, 416, 421, 421, 434, 437, 451, 451, 451, 474, 478, 480, 502, 502, 516, 517, 517, 519, 525, 525, 538, 539, 571, 571, 571, 585, 595, 600, 614, 631, 634, 657], "ζ = 1/4*": [76, 78, 125, 125, 126, 127, 128, 129, 132, 147, 154, 156, 158, 162, 166, 167, 169, 174, 180, 182, 196, 198, 207, 241, 242, 250, 252, 257, 260, 263, 309, 309, 327, 330, 331, 333, 333, 337, 338, 340, 340, 343, 344, 352, 359, 360, 364, 368, 369, 373, 375, 377, 388, 396, 421, 425, 432, 432, 451, 465, 468, 469, 487, 488, 492, 500, 503, 517, 522, 522, 529, 532, 538, 540, 562, 562, 578, 588, 599, 606, 614, 624, 631, 650], "ζ = 1/2": [116, 116, 116, 117, 119, 120, 120, 121, 161, 162, 162, 162, 163, 171, 177, 177, 180, 180, 181, 181, 231, 231, 235, 235, 245, 245, 247, 248, 264, 271, 271, 278, 330, 332, 332, 333, 334, 334, 334, 336, 336, 342, 342, 342, 365, 366, 366, 368, 374, 374, 375, 376, 416, 419, 420, 420, 433, 438, 438, 438, 495, 504, 504, 504, 516, 516, 517, 517, 517, 519, 519, 520, 537, 538, 538, 541, 569, 595, 595, 606, 612, 619, 631, 631]}, "(0, 0, ζ)": {"ζ = 0": [0, 0, 0, 116, 116, 119, 119, 125, 126, 126, 162, 164, 164, 169, 170, 170, 173, 179, 180, 182, 182, 189, 216, 217, 231, 236, 244, 244, 270, 270, 315, 315, 323, 328, 328, 333, 334, 336, 337, 337, 338, 345, 354, 354, 355, 355, 366, 367, 367, 372, 372, 374, 374, 416, 421, 421, 434, 437, 451, 451, 451, 474, 478, 480, 502, 502, 516, 517, 517, 519, 525, 525, 539, 539, 571, 571, 571, 585, 593, 597, 614, 631, 634, 657], "ζ = 1/4*": [40, 40, 68, 102, 102, 125, 125, 129, 129, 131, 157, 162, 164, 167, 167, 172, 173, 173, 182, 182, 185, 195, 197, 214, 222, 222, 231, 251, 289, 289, 314, 314, 324, 327, 332, 333, 333, 336, 336, 336, 340, 347, 353, 353, 359, 363, 366, 366, 370, 370, 374, 374, 377, 397, 411, 416, 438, 454, 454, 455, 455, 475, 480, 481, 488, 488, 502, 514, 519, 519, 526, 526, 548, 548, 569, 569, 574, 587, 599, 603, 616, 628, 639, 656], "ζ = 1/2": [74, 74, 77, 77, 129, 129, 129, 129, 129, 133, 142, 147, 154, 158, 170, 170, 175, 175, 181, 189, 190, 190, 198, 198, 205, 208, 243, 251, 305, 305, 309, 309, 324, 331, 331, 332, 335, 335, 337, 337, 339, 342, 356, 356, 357, 357, 371, 371, 374, 374, 374, 377, 390, 392, 394, 396, 445, 457, 464, 464, 466, 468, 473, 473, 486, 488, 493, 501, 520, 520, 525, 525, 559, 559, 563, 563, 581, 583, 604, 610, 620, 624, 643, 654]}}, "density_of_states": {"bin_width_cm-1": 40, "percent_of_modes": [0, 1, 3, 10, 11, 5, 5, 5, 15, 10, 4, 6, 7, 8, 4, 5, 1]}, "mean_frequency_cm-1": 349, "mean_frequency_by_element_cm-1": {"Zn": 183, "Mn": 215, "Fe": 247, "O": 440}, "debye_temperature_of_the_mean_frequency_K": 670, "widest_gap_cm-1": 0, "zero_point_energy_meV_per_atom": 65.0, "vibrational_free_energy_meV_per_atom": {"50 K": 65, "100 K": 64, "200 K": 56, "298 K": 41, "600 K": -42, "1000 K": -207}, "vibrational_entropy_J_per_K_mol_atoms": {"50 K": 0.7, "100 K": 3.6, "200 K": 11.2, "298 K": 18.2, "600 K": 33.3, "1000 K": 45.6}, "isochoric_heat_capacity_J_per_K_mol_atoms": {"50 K": 2.0, "100 K": 7.0, "200 K": 15.2, "298 K": 19.4, "600 K": 23.3, "1000 K": 24.3}, "isochoric_specific_heat_at_298_K_J_per_g_K": 0.569, "mean_on_site_force_constant_N_per_m": {"Zn": 156, "Mn": 184, "Fe": 245, "O": 197}, "rms_displacement_along_one_axis_at_298_K_Å": {"Zn": 0.073, "Mn": 0.072, "Fe": 0.068, "O": 0.071}, "rms_displacement_along_one_axis_at_0_K_Å": {"Zn": 0.04, "Mn": 0.041, "Fe": 0.039, "O": 0.052}, "rms_displacement_by_axis_at_298_K_Å": {"Zn": {"c": 0.074, "perpendicular to c": 0.073}, "Mn": {"c": 0.072, "perpendicular to c": 0.072}, "Fe": {"c": 0.068, "perpendicular to c": 0.068}, "O": {"c": 0.071, "perpendicular to c": 0.071}}}, "ground_state": {"method": "r²SCAN+U", "program": "dft", "energy_above_hull_meV_per_atom": 0, "magnetic_order": "antiferromagnetic"}, "notes_on_the_results": {"notes": ["The optical frequencies at Γ are without the shift of the longitudinal modes, which takes none above the highest.", "The zone's boundary is listed only where a wave doubles the cell. The softest mode there has 47% of its kinetic energy on Fe, 30% on Zn and 22% on O, and moves the atoms mostly perpendicular to c. Zn moves furthest.", "The spectrum has no gap wider than 6 cm⁻¹.", "The forces are those of its calculated antiferromagnetic order at 0 K."]}, "run_times": {"this_property": ["r²SCAN+U single point, 117 runs (spin-polarised): from 44 s (56 atoms, 64 k-points) to 7.3 min (112 atoms, 32 k-points) on 16 vCPUs, summing to 6.5 h.", "PBEsol+U single point (56 atoms, 16 k-points, spin-polarised): 11 s on 16 vCPUs (AMD EPYC).", "PBEsol+U single point (56 atoms, 100 k-points, spin-polarised): 2.1 min on 4 vCPUs (Intel Xeon 6975P-C).", "PBEsol+U relaxation (56 atoms, 16 k-points, spin-polarised, 5 steps): 2.7 min on 4 vCPUs (Intel Xeon Platinum 8259CL).", "PBEsol+U single point with band energies (56 atoms, 100 k-points, bands at 30 k-points, spin-polarised): 2.9 min on 4 vCPUs (Intel Xeon 6975P-C).", "PBEsol+U single point with band energies (56 atoms, 100 k-points, bands at 6 k-points, spin-polarised): 38 s on 16 vCPUs (AMD EPYC).", "PBEsol+U DFPT permittivity and Born charges with their ground state (56 atoms, 36 k-points, 288-point k-mesh for the field's response in a reduced basis, spin-polarised): 43 min on 32 vCPUs (AMD EPYC).", "phonopy, phonon spectrum and thermal properties from given force constants (28 atoms): 4 s on 4 vCPUs (AMD EPYC).", "phonopy, phonon density of states from given force constants (28 atoms): 3 s on 4 vCPUs (AMD EPYC).", "phonopy, phonon dispersion from given force constants (28 atoms): 2 s on 4 vCPUs (AMD EPYC).", "Together these used 128 vCPU-hours."]}}